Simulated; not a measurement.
{"formula": "SiP2Se6", "space_group": "R3", "property": "orbital make-up of the electronic states", "method": {"name": "r²SCAN+rVV10, with Löwdin's projections of the states", "program": "our DFT code", "known_error": "In our tests on 61 crystals, our DFT code and VASP agreed within 0.05 eV on a centre and 1 point on a share nine times in ten, but another choice of orbitals often changes a share by 10 to 60% of itself, and typically moves a centre by 0.1 eV, or by 0.3 for an early metal's d and 0.7 for a metal's p."}, "notes": ["Our DFT code projects the states on free atoms' orbitals, made orthogonal by Löwdin's method, and our own script averages over energy, so counts and shares are approximate.", "A shell's centre is the mean energy of the middle 80% of its filled states, over all its element's atoms, and its marks are the means around their 10% and 90% points. Its count includes its share of the bonds, so a formally empty shell has one too.", "Energies are from the valence-band top, and states are counted down to −17 eV. A shell may have gaps between its marks, so its centre is a mean and needn't be a level. Weight in a distant band can pull a mark far out, and the centre too.", "The shares of the highest filled and the lowest empty state are means over any states that are degenerate with them. Those within 0.3 eV can differ, since a flatter band nearby can outweigh that state.", "These states are calculated without spin–orbit coupling, which would split Se 4p.", "The remaining notes are on the crystal's structure and ground state.", "The gap in r²SCAN+rVV10 is typically 20 to 30% too narrow, by our tests."], "caution": "Some of these results are doubtful; see the notes after them.", "structure": {"cell": {"a": 6.192, "c": 19.781}, "sites": [["Si", "3a", 0, 0, 0], ["P", "3a", 0, 0, 0.2768], ["P", "3a", 0, 0, 0.3874], ["Se", "9b", 0.0062, 0.3055, 0.0821], ["Se", "9b", 0.0055, 0.703, 0.9169]], "relaxed_in": "r²SCAN+rVV10", "starting_structure": "a calculated one from the Alexandria database"}, "values": {"filled_shells": {"Si 3p": {"electrons_per_atom": 2.3, "centre_eV": null, "lower_mark_eV": null, "upper_mark_eV": -2.3}, "P 3p": {"electrons_per_atom": 3.1, "centre_eV": null, "lower_mark_eV": null, "upper_mark_eV": -2.1}, "Se 4p": {"electrons_per_atom": 4.3, "centre_eV": -2.42, "lower_mark_eV": -6.5, "upper_mark_eV": -0.3}}, "shares_within_0.3_eV_of_the_valence_band_top_percent": {"Se 4p": 93, "P 3p": 3, "the rest": 4}, "shares_within_0.3_eV_of_the_conduction_band_bottom_percent": {"Se 4p": 53, "P 3p": 2, "the rest": 45}, "shares_of_the_highest_filled_state_percent": {"Se 4p": 94, "P 3p": 2, "the rest": 4}, "shares_of_the_lowest_empty_state_percent": {"Se 4p": 50, "P 3p": 2, "the rest": 48}}, "ground_state": {"method": "r²SCAN+rVV10", "program": "our DFT code", "energy_above_hull_meV_per_atom": 12, "magnetic_order": "none"}, "notes_on_the_results": {"notes": ["Part of Si 3p lies far down, among the s bands, which pull its lower mark down to −13.6 eV, and can pull its centre too, which comes out at −5.92 eV, so neither is given as a value.", "Part of P 3p lies far down, among the s bands, which pull its lower mark down to −13.3 eV, and can pull its centre too, which comes out at −6.22 eV, so neither is given as a value.", "The rest of the states lies in shells that aren't named, such as most elements' outer s, or in no orbital, as between the atoms. At the conduction-band bottom it is so large that the named shells are a poor description."]}, "run_times": {"this_property": ["Our DFT code, r²SCAN+rVV10 single point with density of states (9 atoms, 5×5×5 k-mesh, 11×11×11 k-mesh for the density of states): 25 s on 16 vCPUs (AMD EPYC)."]}}